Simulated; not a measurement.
{"formula": "C3H10HgI3N", "space_group": "P2_1/c", "property": "electric field gradients and quadrupole couplings", "method": {"name": "r²SCAN+rVV10", "program": "dft", "known_error": "These runs use's own PAW data, which differ from the ground state's."}, "notes": ["The gradients are for atoms at rest. Vzz is the tensor's principal value of largest size. A coupling is the size of eQVzz/h, for the isotope's tabulated quadrupole moment Q (Stone, IAEA, INDC(NDS)-0833, 2021). A site's number counts its element's sites in the structure's order.", "Spin–orbit coupling is left out, which can move the gradients at and beside Hg and I. In our tests it moved some heavy elements' by next to nothing, and Bi's in Bi₂Se₃ by over half.", "We haven't compared a gradient at Hg with measurement, so the known error doesn't cover it.", "Our tests had no ²H, and no ¹⁴N in a molecule. Where water or a CH₃, NH₃ or NH₄ group turns, a measured coupling is an average, and can be far smaller.", "The remaining notes are on the crystal's structure and ground state.", "The gap in r²SCAN+rVV10 is typically 20 to 30% too narrow, by our tests.", "With spin–orbit coupling a gap in r²SCAN+rVV10 is usually too narrow, so it needn't be nearer the real one than the gap without."], "caution": "Some of these results are doubtful; see the notes after them.", "values": {"sites": {"N": {"Vzz_1e21_V_per_m2": -1.34, "asymmetry": 0.13, "isotope": "14N", "quadrupole_coupling_size_MHz": 0.661, "highest_NQR_line_MHz": 0.517}, "H1": {"Vzz_1e21_V_per_m2": 2.63, "asymmetry": 0.09, "isotope": "2H", "quadrupole_coupling_size_MHz": 0.182, "highest_NQR_line_MHz": 0.14}, "H2": {"Vzz_1e21_V_per_m2": 2.6, "asymmetry": 0.09, "isotope": "2H", "quadrupole_coupling_size_MHz": 0.18, "highest_NQR_line_MHz": 0.139}, "H3": {"Vzz_1e21_V_per_m2": 2.78, "asymmetry": 0.0, "isotope": "2H", "quadrupole_coupling_size_MHz": 0.192, "highest_NQR_line_MHz": 0.144}, "H4": {"Vzz_1e21_V_per_m2": 2.62, "asymmetry": 0.08, "isotope": "2H", "quadrupole_coupling_size_MHz": 0.181, "highest_NQR_line_MHz": 0.14}, "H5": {"Vzz_1e21_V_per_m2": 2.6, "asymmetry": 0.09, "isotope": "2H", "quadrupole_coupling_size_MHz": 0.18, "highest_NQR_line_MHz": 0.139}, "H6": {"Vzz_1e21_V_per_m2": 2.64, "asymmetry": 0.09, "isotope": "2H", "quadrupole_coupling_size_MHz": 0.182, "highest_NQR_line_MHz": 0.141}, "H7": {"Vzz_1e21_V_per_m2": 2.61, "asymmetry": 0.09, "isotope": "2H", "quadrupole_coupling_size_MHz": 0.181, "highest_NQR_line_MHz": 0.14}, "H8": {"Vzz_1e21_V_per_m2": 2.6, "asymmetry": 0.09, "isotope": "2H", "quadrupole_coupling_size_MHz": 0.18, "highest_NQR_line_MHz": 0.139}, "H9": {"Vzz_1e21_V_per_m2": 2.62, "asymmetry": 0.08, "isotope": "2H", "quadrupole_coupling_size_MHz": 0.181, "highest_NQR_line_MHz": 0.139}, "H10": {"Vzz_1e21_V_per_m2": 2.6, "asymmetry": 0.09, "isotope": "2H", "quadrupole_coupling_size_MHz": 0.18, "highest_NQR_line_MHz": 0.139}, "Hg": {"Vzz_1e21_V_per_m2": -19.6, "asymmetry": 0.95, "Vzz_axis": "at 24° to its shortest bond (to I)", "isotope": "201Hg", "quadrupole_coupling_size_MHz": 183, "highest_NQR_line_MHz": 104}, "C1": {"Vzz_1e21_V_per_m2": 4.16, "asymmetry": 0.04}, "C2": {"Vzz_1e21_V_per_m2": 4.21, "asymmetry": 0.04}, "C3": {"Vzz_1e21_V_per_m2": 4.11, "asymmetry": 0.03}, "I1": {"Vzz_1e21_V_per_m2": 59.3, "asymmetry": 0.1, "isotope": "127I", "quadrupole_coupling_size_MHz": 986, "highest_NQR_line_MHz": 295}, "I2": {"Vzz_1e21_V_per_m2": 53.1, "asymmetry": 0.06, "isotope": "127I", "quadrupole_coupling_size_MHz": 883, "highest_NQR_line_MHz": 265}, "I3": {"Vzz_1e21_V_per_m2": -33.8, "asymmetry": 0.57, "isotope": "127I", "quadrupole_coupling_size_MHz": 561, "highest_NQR_line_MHz": 159}}}, "structure": {"cell": {"a": 8.807, "b": 15.478, "c": 8.609, "beta": 91.05}, "sites": [["N", "4e", 0.2197, 0.0422, 0.2515], ["H", "4e", 0.0584, 0.1039, 0.3915], ["H", "4e", 0.1252, 0.148, 0.1296], ["H", "4e", 0.1406, 0.0021, 0.1989], ["H", "4e", 0.1392, 0.0072, 0.4717], ["H", "4e", 0.2484, 0.1043, 0.4669], ["H", "4e", 0.2901, 0.1021, 0.0447], ["H", "4e", 0.3082, 0.1664, 0.2163], ["H", "4e", 0.3464, 0.5624, 0.8421], ["H", "4e", 0.3975, 0.5285, 0.6519], ["H", "4e", 0.4504, 0.036, 0.3164], ["Hg", "4e", 0.2522, 0.7153, 0.3038], ["C", "4e", 0.1615, 0.0661, 0.407], ["C", "4e", 0.237, 0.1205, 0.1527], ["C", "4e", 0.3645, 0.507, 0.7667], ["I", "4e", 0.0223, 0.6706, 0.7463], ["I", "4e", 0.2056, 0.5401, 0.3292], ["I", "4e", 0.467, 0.7325, 0.0419]], "relaxed_in": "r²SCAN+rVV10", "starting_structure": "a calculated one from the Materials Project"}, "ground_state": {"method": "r²SCAN+rVV10", "program": "dft", "energy_above_hull_meV_per_atom": 64, "magnetic_order": "none"}, "notes_on_the_results": {"notes": ["Where the asymmetry is near 1, Vzz's sign and axis say little.", "The remaining notes are on the crystal's structure and ground state.", "The ground state's band edges weren't searched for again with spin–orbit coupling, so its gap with that may be too wide."]}, "run_times": {"this_property": ["r²SCAN+rVV10 single point with electric field gradients (72 atoms, 36 k-points): 2.5 min on 4 vCPUs (Intel Xeon)."]}}